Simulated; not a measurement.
{"material": "amorphous SiO₂/largely crystalline HfO₂ with an oxide layer of 75% Sn and 25% La", "family": "dipole layers between amorphous silica and largely crystalline hafnia", "design": {"dopant": "Sn", "codopant": "La", "share": 25}, "added_cations_1e14_per_cm2": {"La": 1.81, "Sn": 5.44}, "method": "Learned potentials made this structure. NEP89 quenched the two films, and PET-MAD relaxed them, and then, with every mass set to 25 u, melted the middle of the stack at 5000 K, held it at 3200 K for 4.5 ps, cooled it to 1400 K in 9 ps and then to 100 K, and relaxed it. r²SCAN at 500 eV (PAW, Γ point, dipole correction) then relaxed it for up to 12 steps, towards 0.12 eV/Å. Atoms tagged 0 stayed where the potentials put them, and those tagged 2 moved as one body. The undoped stacks' and crystalline oxides' values were calculated beforehand in the DFT code, with the same PAW files. A threshold shift is the vacuum step of a blank, which is the same stack with a layer of HfO₂, less this stack's.", "check_against_measurements": "This method missed its check: for six elements, differences between mean shifts were 0.32 V off, where 0.25 was allowed and predicting no change gives 0.44. That supports a large change's direction, and not its size. The other quantities are unchecked. No measured shift was compared for Sn.", "limits": "There is no silicon channel, gate metal or fixed charge, and the layer was put at the interface by hand. The potentials have no explicit long-range electrostatics. PET-MAD's energies favour large dipoles more than r²SCAN's do, so it probably exaggerates differences between layers. The slab's free faces can set its gap. The melt's height is fixed by an assumed volume for each oxide, which the added thickness mostly repeats.", "note": "This is one small glass. Its step scatters from glass to glass by 0.6 to 1.2 V, depending on the layer, so only the mean of many is a prediction. A state's shares are as the DFT code divides it among the atoms, and another division would give other shares.", "zero_of_the_shifts": "The blank only adds HfO₂ to HfO₂, which should shift nothing, yet its vacuum step lies 0.26 ± 0.05 V from that of the stack with no layer, for an unknown cause. So the zero of these shifts is unsure by about that much, and those from the blank were mostly more negative than the measured ones. This layer's mean shift is negative from the blank and positive from the stack with no layer, so the calculation doesn't show which way it moves a threshold.", "threshold_shift_of_all_cells_V": {"mean": -0.218, "standard_error": 0.074, "cells": 124, "mean_from_the_stack_with_no_layer": 0.048}, "r2SCAN": {"vacuum_step_hafnia_less_silica_eV": -2.697, "slab_gap_eV": 2.989, "highest_filled_state_shares": {"Si": 0.01, "O": 0.96, "Hf": 0.01, "Sn": 0.02, "La": 0.0}, "lowest_empty_state_shares": {"Si": 0.03, "O": 0.56, "Hf": 0.07, "Sn": 0.33, "La": 0.01}, "threshold_shift_V": 0.392, "largest_force_left_eV_per_angstrom": 0.372, "dopants": {"La": {"effective_coordination_number": 5.18, "oxygen_bond_angstrom": 2.436, "share_of_its_oxygens_on_Si": 0.18, "share_of_its_oxygens_on_Hf": 0.73}, "Sn": {"effective_coordination_number": 4.82, "oxygen_bond_angstrom": 2.022, "share_of_its_oxygens_on_Si": 0.54, "share_of_its_oxygens_on_Hf": 0.42}}, "Si_O_Si_bridges": 35, "oxygens_on_one_Si": 26, "O_O_bonds": 0}, "structure_from_the_learned_potentials": {"cell_angstrom": [10.5, 10.5, 29.0], "elements": "Si O Si Si Si O O Si O O Si O O O O O Si O Si O O O O Si O Si Si O O O O Si O O O Si Si Si O O O Si Si Si Si O Si O O O O O O Si O O Si O O O O O O O O O Si O O Si O O Hf Hf O O O O Hf O Hf O O O O O O O Hf O O O O Hf Hf O O O Hf Hf O O Hf Hf O O O Hf O O O O O O O Hf Hf O Hf O O O O O O O O Hf O Hf O Hf Hf O O Hf O Hf O Hf O Hf Hf O Sn O O Sn La O Sn Sn O O Sn Sn O O O O O La O O O O O", "tags": "00010100000110000111010101100011010000111011011010101100001101001110101121222121112211121121222212212221221122112221221111221112121121122122111111111111111111111111111", "positions_angstrom": [[4.517, 4.554, 5.992], [3.075, 4.313, 6.685], [4.161, 9.939, 6.009], [7.782, 7.412, 11.934], [8.043, 7.101, 6.074], [4.193, 0.829, 10.039], [4.951, 3.144, 5.335], [3.866, 0.668, 8.49], [1.1, 3.578, 8.352], [8.564, 9.489, 8.44], [5.426, 1.963, 6.352], [9.708, 0.294, 10.339], [9.392, 1.843, 12.488], [9.339, 2.092, 8.08], [1.422, 2.11, 6.244], [8.844, 5.83, 5.478], [1.598, 0.598, 6.825], [5.805, 6.066, 17.469], [1.355, 8.921, 12.859], [7.127, 0.393, 10.459], [9.036, 8.365, 6.136], [8.967, 6.028, 17.832], [6.899, 2.22, 6.918], [2.41, 4.078, 15.777], [2.257, 0.732, 8.303], [5.207, 5.81, 10.93], [8.372, 9.921, 10.019], [7.51, 6.721, 7.572], [4.508, 1.939, 7.706], [8.569, 0.456, 6.183], [4.668, 4.35, 11.27], [4.165, 8.131, 12.179], [5.689, 4.797, 7.098], [0.318, 4.731, 12.861], [2.621, 10.382, 5.789], [6.006, 6.187, 7.871], [9.541, 4.578, 6.193], [8.461, 1.982, 6.698], [6.54, 6.415, 11.669], [5.63, 6.001, 9.389], [2.817, 9.046, 12.192], [9.264, 9.726, 6.973], [10.362, 6.299, 13.16], [6.751, 4.25, 14.569], [1.624, 3.633, 6.799], [0.523, 1.123, 15.277], [1.014, 10.134, 15.607], [5.227, 0.574, 5.537], [7.592, 8.218, 13.318], [0.638, 4.596, 5.934], [7.453, 4.026, 13.115], [5.017, 7.252, 7.15], [4.698, 7.8, 13.673], [7.296, 8.864, 17.306], [9.304, 4.631, 7.827], [4.519, 5.859, 5.0], [5.155, 7.275, 5.523], [0.322, 10.137, 7.018], [0.862, 7.404, 12.539], [8.59, 8.746, 18.25], [6.736, 7.377, 5.14], [8.244, 8.468, 10.792], [4.384, 8.617, 5.102], [4.37, 9.854, 7.648], [2.675, 5.585, 15.206], [0.363, 10.081, 12.415], [10.472, 0.951, 11.621], [8.979, 3.137, 5.677], [3.93, 6.781, 11.321], [10.008, 3.449, 8.712], [9.003, 6.304, 12.217], [0.893, 3.787, 16.318], [3.807, 2.869, 22.479], [3.809, 9.469, 17.506], [9.05, 1.458, 21.994], [3.809, 1.497, 23.954], [2.06, 3.987, 22.177], [4.771, 0.89, 16.486], [0.308, 2.872, 22.475], [1.47, 5.394, 19.396], [5.708, 3.655, 19.899], [5.751, 0.119, 13.761], [5.556, 1.458, 21.993], [3.805, 6.756, 23.924], [7.897, 4.662, 15.641], [0.258, 0.299, 20.203], [6.13, 3.205, 17.971], [2.062, 9.244, 22.165], [5.996, 10.03, 20.03], [7.156, 0.698, 18.95], [7.308, 4.317, 23.998], [0.301, 7.977, 20.299], [3.804, 4.314, 24.0], [0.311, 8.127, 22.446], [5.556, 5.465, 23.563], [9.056, 3.984, 22.183], [7.589, 7.772, 16.123], [3.813, 9.553, 23.984], [9.06, 0.202, 23.571], [10.465, 9.424, 18.652], [5.555, 3.985, 22.187], [0.31, 4.317, 23.992], [7.31, 8.123, 22.45], [4.384, 6.399, 15.964], [0.307, 6.757, 23.917], [5.553, 6.712, 21.971], [4.757, 8.412, 15.993], [2.09, 7.327, 19.477], [5.565, 9.241, 22.168], [2.06, 6.716, 21.967], [3.533, 7.364, 17.908], [8.99, 3.376, 18.25], [7.305, 1.499, 23.955], [0.312, 9.554, 23.984], [0.31, 1.498, 23.944], [9.227, 1.828, 19.754], [3.812, 8.124, 22.447], [7.305, 6.757, 23.926], [2.683, 3.912, 18.963], [4.29, 5.152, 19.66], [3.379, 4.177, 17.125], [1.951, 2.084, 18.61], [9.052, 6.713, 21.968], [7.314, 9.554, 23.989], [5.905, 8.813, 18.256], [2.081, 9.478, 18.908], [7.438, 2.806, 20.452], [2.059, 5.465, 23.556], [7.042, 10.098, 16.283], [7.305, 2.871, 22.48], [0.103, 3.09, 20.402], [6.226, 8.852, 14.551], [9.057, 5.465, 23.558], [6.878, 8.217, 20.373], [3.93, 7.96, 20.347], [5.563, 0.203, 23.572], [2.063, 1.46, 21.992], [9.688, 7.332, 16.483], [9.06, 9.242, 22.166], [2.063, 0.203, 23.569], [3.844, 2.728, 20.307], [2.26, 0.776, 19.969], [5.458, 6.858, 19.418], [4.284, 1.767, 12.579], [7.448, 4.786, 17.546], [2.974, 2.979, 14.659], [6.941, 5.313, 19.64], [4.548, 1.636, 14.571], [2.704, 3.462, 11.994], [10.115, 6.596, 14.722], [6.69, 1.51, 16.937], [5.439, 0.441, 11.506], [9.878, 0.891, 18.041], [4.237, 0.099, 19.325], [9.16, 3.756, 12.167], [10.078, 2.303, 16.6], [2.389, 10.231, 16.449], [0.671, 7.51, 17.875], [5.575, 5.371, 14.735], [9.666, 3.725, 10.26], [6.026, 2.845, 15.097], [9.646, 5.413, 19.951], [1.461, 9.102, 14.448], [10.339, 9.34, 16.43], [1.261, 1.886, 11.371], [8.286, 2.0, 15.936], [5.306, 9.001, 11.452]]}, "structure_after_r2SCAN": {"cell_angstrom": [10.5, 10.5, 29.0], "elements": "Si O Si Si Si O O Si O O Si O O O O O Si O Si O O O O Si O Si Si O O O O Si O O O Si Si Si O O O Si Si Si Si O Si O O O O O O Si O O Si O O O O O O O O O Si O O Si O O Hf Hf O O O O Hf O Hf O O O O O O O Hf O O O O Hf Hf O O O Hf Hf O O Hf Hf O O O Hf O O O O O O O Hf Hf O Hf O O O O O O O O Hf O Hf O Hf Hf O O Hf O Hf O Hf O Hf Hf O Sn O O Sn La O Sn Sn O O Sn Sn O O O O O La O O O O O", "tags": "00010100000110000111010101100011010000111011011010101100001101001110101121222121112211121121222212212221221122112221221111221112121121122122111111111111111111111111111", "positions_angstrom": [[4.517, 4.554, 5.992], [3.075, 4.313, 6.685], [4.161, 9.939, 6.009], [8.357, 7.107, 11.768], [8.043, 7.101, 6.074], [4.348, 0.674, 10.035], [4.951, 3.144, 5.335], [3.866, 0.668, 8.49], [1.1, 3.578, 8.352], [8.564, 9.489, 8.44], [5.426, 1.963, 6.352], [10.026, 0.1, 10.265], [10.054, 1.447, 12.519], [9.339, 2.092, 8.08], [1.422, 2.11, 6.244], [8.844, 5.83, 5.478], [1.598, 0.598, 6.825], [6.733, 5.966, 17.263], [1.938, 8.636, 12.672], [7.451, 0.182, 10.615], [9.036, 8.365, 6.136], [9.863, 5.881, 17.535], [6.899, 2.22, 6.918], [3.243, 3.964, 15.705], [2.257, 0.732, 8.303], [5.718, 5.492, 10.908], [8.661, 9.748, 10.033], [7.51, 6.721, 7.572], [4.508, 1.939, 7.706], [8.569, 0.456, 6.183], [5.296, 3.966, 11.084], [4.819, 7.724, 12.342], [5.689, 4.797, 7.098], [0.915, 4.441, 12.699], [2.621, 10.382, 5.789], [6.006, 6.187, 7.871], [9.541, 4.578, 6.193], [8.461, 1.982, 6.698], [7.128, 6.089, 11.479], [5.669, 6.032, 9.404], [3.519, 8.686, 12.435], [9.264, 9.726, 6.973], [10.968, 6.023, 12.958], [7.433, 3.894, 14.445], [1.624, 3.633, 6.799], [1.449, 0.995, 15.18], [1.87, 9.971, 15.409], [5.227, 0.574, 5.537], [8.219, 7.942, 13.14], [0.638, 4.596, 5.934], [8.055, 3.677, 12.972], [5.017, 7.252, 7.15], [5.498, 7.441, 13.792], [8.216, 8.745, 17.147], [9.304, 4.631, 7.827], [4.519, 5.859, 5.0], [5.155, 7.275, 5.523], [0.322, 10.137, 7.018], [1.453, 7.135, 12.306], [9.496, 8.628, 18.104], [6.736, 7.377, 5.14], [8.714, 8.223, 10.65], [4.384, 8.617, 5.102], [4.37, 9.854, 7.648], [3.457, 5.476, 15.139], [1.238, 9.843, 11.922], [11.017, 0.701, 11.4], [8.979, 3.137, 5.677], [4.496, 6.299, 11.664], [10.008, 3.449, 8.712], [9.598, 6.063, 12.073], [1.728, 3.672, 16.234], [4.831, 2.696, 22.304], [4.716, 9.355, 17.288], [10.075, 1.285, 21.818], [4.834, 1.324, 23.778], [3.084, 3.814, 22.001], [5.599, 0.692, 16.505], [1.333, 2.699, 22.299], [2.456, 5.241, 19.257], [6.704, 3.51, 19.727], [6.317, -0.126, 13.696], [6.58, 1.285, 21.818], [4.829, 6.583, 23.749], [8.638, 4.368, 15.42], [1.236, 0.143, 20.066], [7.048, 3.07, 17.795], [3.086, 9.07, 21.99], [6.931, 9.867, 19.868], [8.026, 0.569, 18.771], [8.332, 4.144, 23.822], [1.323, 7.84, 20.15], [4.828, 4.141, 23.824], [1.335, 7.954, 22.27], [6.58, 5.292, 23.387], [10.08, 3.811, 22.007], [8.557, 7.689, 15.94], [4.838, 9.38, 23.808], [10.085, 0.029, 23.395], [11.375, 9.26, 18.552], [6.58, 3.812, 22.012], [1.334, 4.144, 23.816], [8.335, 7.95, 22.274], [5.231, 6.264, 15.74], [1.331, 6.584, 23.742], [6.577, 6.539, 21.796], [5.754, 8.282, 15.926], [3.064, 7.153, 19.248], [6.589, 9.068, 21.992], [3.084, 6.543, 21.791], [4.42, 7.222, 17.688], [9.925, 3.26, 18.096], [8.329, 1.326, 23.779], [1.336, 9.381, 23.808], [1.334, 1.325, 23.769], [10.222, 1.724, 19.608], [4.836, 7.951, 22.271], [8.329, 6.584, 23.75], [3.647, 3.735, 18.867], [5.271, 4.992, 19.485], [4.249, 4.029, 17.017], [2.969, 1.892, 18.434], [10.076, 6.54, 21.792], [8.338, 9.38, 23.813], [6.829, 8.685, 18.105], [2.982, 9.372, 18.569], [8.444, 2.676, 20.282], [3.083, 5.292, 23.38], [7.934, 9.975, 16.116], [8.329, 2.697, 22.305], [1.143, 2.955, 20.209], [7.078, 8.734, 14.46], [10.082, 5.291, 23.382], [7.865, 8.052, 20.196], [4.906, 7.794, 20.16], [6.587, 0.029, 23.396], [3.088, 1.287, 21.816], [10.631, 7.21, 16.262], [10.084, 9.069, 21.99], [3.087, 0.03, 23.394], [4.868, 2.562, 20.154], [3.226, 0.59, 19.792], [6.433, 6.709, 19.224], [4.631, 1.352, 12.618], [8.33, 4.66, 17.317], [3.768, 2.837, 14.618], [7.913, 5.181, 19.43], [5.139, 1.324, 14.586], [3.307, 3.133, 11.83], [10.842, 6.318, 14.537], [7.555, 1.371, 16.758], [5.674, 0.087, 11.423], [10.808, 0.765, 17.926], [5.148, -0.109, 19.219], [9.79, 3.346, 12.152], [10.952, 2.164, 16.476], [3.435, 9.936, 15.844], [1.531, 7.271, 17.77], [6.251, 4.979, 14.627], [9.654, 3.629, 10.252], [6.77, 2.455, 14.982], [10.619, 5.32, 19.669], [1.68, 8.896, 14.232], [11.36, 9.224, 16.443], [1.606, 1.844, 11.056], [9.186, 1.814, 15.781], [5.812, 8.631, 11.451]]}, "run_times": ["melt and quench of 2 cells with the learned potential PET-MAD, 64 runs (167 atoms): 2,199 to 6,487 s each on 4 vCPUs (AMD EPYC, Intel Xeon).", "r²SCAN relaxation, 127 runs (167 atoms): 126 to 1,233 s each on 16 vCPUs (AMD EPYC, Intel Xeon).", "HSE06 single point, 4 runs (167 atoms): 661 to 1,401 s each on 16 vCPUs (AMD EPYC, Intel Xeon)."]}